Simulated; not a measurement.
{"formula": "Sc2SnSe", "space_group": "Pmmn", "property": "optical response and colour of a metal", "method": {"name": "r²SCAN", "program": "dft", "known_error": "In our tests on 21 metals, its reflectance near 633 nm missed the measured one by 4 percentage points in the median, but by 19 to 28 in copper, TiN and AuAl₂, and in an earlier test by 38 in VN."}, "notes": ["The spectrum is that of independent particles, without local fields or spin–orbit coupling. The free electrons' damping isn't calculated, but taken as 0.1 eV. The transitions between bands are smeared by 0.1 eV, and their lifetimes, which would smooth peaks and dips, are left out.", "A reflectance is a flat surface's at normal incidence, and the colour is that of its mirror reflection in daylight. They and ε are means over polarisations. The film is free-standing and has that mean ε, and the sunlight is AM1.5G. The sphere is far smaller than the wavelength, and a value for a range is a mean over photon energy.", "The lowest plasmon is taken as the first energy at which ε₁ rises through zero with an ε₂ under 2, or under 5 if that zero is sharp. The strongest peak of energy loss can lie far higher. Over 8 eV ε₁ often grazes zero, so the plasmon can be many eV wide, and another zero could have counted. Its energy hasn't been tested against measurement."], "structure": {"origin_choice": 2, "cell": {"a": 3.847, "b": 5.745, "c": 8.303}, "sites": [["Sc", "2a", 0.25, 0.25, 0.1179], ["Sc", "2a", 0.25, 0.25, 0.641], ["Sn", "2b", 0.25, 0.75, 0.624], ["Se", "2b", 0.25, 0.75, 0.117]], "relaxed_in": "r²SCAN", "starting_structure": "a calculated one from the Alexandria database"}, "values": {"unscreened_plasma_energy_of_free_electrons_eV": 2.63, "least_unscreened_plasma_energy_over_polarisations_eV": 1.86, "polarisation_of_plasmon_and_onset": "along a", "lowest_plasmon_eV": 15.97, "interband_onset_eV": null, "reflectance_percent": {"450 nm": 43, "550 nm": 46, "633 nm": 47, "650 nm": 47}, "permittivity_at_633_nm": {"ε1": 2.7, "ε2": 16}, "interband_ε2": {"0.5 eV": 29, "0.75 eV": 24, "1 eV": 22, "1.25 eV": 20, "1.5 eV": 19, "2 eV": 16, "3 eV": 11, "5 eV": 7.8}, "colour_CIELAB": {"L*": 74, "a*": 0, "b*": 3, "C*": 3}, "sunlight_absorbed_by_an_opaque_piece_percent": 51, "daylight_through_a_10_nm_film_percent": 31, "width_of_hyperbolic_range_eV": 0.0, "absorption_of_a_small_sphere_in_water_um2_per_um3": {"400 to 700 nm": 19, "700 to 1350 nm": 6.2}, "mean_interband_ε2_from_800_to_2500_nm": 22}, "ground_state": {"method": "r²SCAN", "program": "dft", "energy_above_hull_meV_per_atom": 68, "magnetic_order": "none"}, "notes_on_the_results": {"notes": ["The free electrons' plasma energy is 2.63 eV (3.1 along a, 2.8 along b and 1.9 along c). The plasmon is given for light polarised along a, where the crystal conducts best. That polarisation's ε₁ first rises through zero at 0.93 eV, but with an ε₂ of 26 that is too damped to count as a plasmon. The lowest zero that is sharp, or has little loss, is the plasmon at 15.97 eV.", "For light polarised along a, the ε₂ of the transitions between bands is already over 1 at 0.3 eV, the lowest energy that is looked at, so no onset is given. A clear window, in which it stays under 1 just above the plasmon, is looked for only where the plasmon lies under 5 eV.", "At 633 nm, depending on the polarisation, it reflects 47% along a, 50% along b and 46% along c, a contrast of 4 points.", "The absorption of a small sphere of it in water has no strong, clear peak between 0.5 and 5 eV, but rises to 55 μm² per μm³ by 5 eV. The sphere's plasmon needs ε₁ near −3.5 and a small ε₂.", "From 4.62 eV to 5.82 eV, ε₁ is negative for one polarisation and positive for another, and that is the widest of several such stretches. But to count as hyperbolic it has to be larger in size than ε₂ in both, and no such range is 0.05 eV wide. Within that stretch it comes nearest at 5.04 eV, where ε is −1.3 + 7.4i along a, 1.6 + 8.5i along b and 0.38 + 7.1i along c."]}, "run_times": {"this_property": ["r²SCAN single point with independent-particle optics (8 atoms, 320 k-points, 160-point k-mesh for the optics, 126 bands, k·p interpolation between the k-points): 82 s on 4 vCPUs (Intel Xeon)."]}}